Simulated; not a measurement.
{"step": "CH3N(CH3)CH2C(CH2)O* → CH3N(CH3)CHC(CH2)O* + H*", "face": "NiSi(010)", "about": "Part of a network of reactions for the thermal atomic layer deposition of NiSi on itself. The slab was cut from the crystal at rev-vdW-DF2's lattice (a = 5.156, b = 3.364, c = 5.600 Å), and is 6.7 Å thick, with its lowest 40% of atoms held and Ni and Si outermost. In rev-vdW-DF2 its surface energy is 16% above that of the lowest face that was tried, (111), at chemical potentials midway between those of the film's equilibria with its two neighbouring solids. In rev-vdW-DF2's tests of this slab with Cl, CO and an adatom, a finer k-mesh than the energies' moved an energy of adsorption by up to 0.01 eV (0.9%), a wider cell (where the site was the same) by 0.05 eV (3.9%), and more held layers by 0.03 eV (2.3%), where the percentages are of those energies' mean size. Large adsorbates in the wide cell also shift the top atoms sideways, by up to 0.5 Å, which those tests don't cover. ", "method": "Plane-wave PAW DFT in our DFT code. rev-vdW-DF2 made the structures and vibrations, from starts that learned potentials proposed, and r²SCAN+rVV10, optB88-vdW and RPBE are single points on those structures. optB88-vdW is close kin to rev-vdW-DF2, so their agreement shows little, and RPBE has no dispersion, so it binds large fragments too weakly. A star marks what is adsorbed. Each fragment is alone in its cell on a clean face, where a film that grows is crowded and rough. Energies are electronic, with no zero-point energy unless they say so. The slab is Ni40Si40, with its lowest 32 atoms held, in a cell of 1.16 nm² by 25 Å, with a dipole correction. Its k-mesh is 2×2 shifted for structures and 3×3 shifted for energies, which are extrapolated from a Gaussian smearing of 0.2 eV. Each energy had a search for lower electronic states. rev-vdW-DF2's also tested for a magnet, and the other methods have spin only where it found one. Wavenumbers are with the slab held still, so by the reduced mass the stretch of a bond to one of its atoms is too low, by up to about half where that atom is much the lighter. Reactants and products are each at their lowest found, and apart, from runs that aren't among those timed here. Atoms count as bonded within 1.22 times the sum of their covalent radii plus 0.1 Å, and hollows of different stacking aren't told apart.", "search": "The learned potential PET-MAD began 18 scans and 40 guesses with the bonds half made, and refined the lowest, which it also tried at 24 other places. Another learned potential climbed from 32 copies of the lowest tops. DFT tried 3 of the lowest paths, and a lower one may exist. Moves between sites and conformers are taken to be faster than the step. One calculator jumped between all these structures, which is the likely cause of any warning on its trajectory's energy.", "known_errors": ["Against 15 barriers of small molecules on Ru, Rh, Ir and NiAl, derived from measurements (three are those of functionals that match molecular beams, one of them RPBE), the mean absolute error was 0.41 eV (46% of the mean size) in rev-vdW-DF2, 0.50 (55%) in r²SCAN+rVV10, 0.35 (39%) in optB88-vdW and 0.16 (18%) in RPBE. On average rev-vdW-DF2 put the 7 from the gas 0.56 eV (77%) too low, the 5 splittings on the surface 0.29 eV (31%) too low and the 3 recombinations 0.28 eV (22%) too high. In rev-vdW-DF2, 29 differences between them of over 0.2 eV (0.87 on average) were 58% off, and 86% had the right sign. So rev-vdW-DF2 missed our pass mark (0.2 eV and 25%, with differences under 50% off and 85% right in sign). RPBE met it. Trends between faces are barely tested. No measured case had a halogen, a precursor or a large ligand, or was on Mo or a silicide.", "A random 162 steps were searched again on PET-MAD alone, about three times as hard and from another seed. In rev-vdW-DF2 its top was over 0.1 eV lower (about 14% of a typical barrier) in 24, and that much higher in 11. Only 10 of the lower ones were converged saddles that lead to the products, and those were at most 0.5 eV lower.", "As a test of the program alone, VASP made r²SCAN+rVV10 single points on the same structures for 1099 steps of smaller fragments without spin. Its barriers differed from our DFT code's by a mean 0.004 eV (0.6% of their mean size), and by at most 0.03."], "outcome": "The top is a saddle that was converged on DFT's forces, with a negative curvature along its mode. DFT relaxations from its two sides gave the structures before and after it. Those could stop at 0.05 eV/Å, so either may be a shelf and no true minimum.", "top_above_the_reactants_eV": {"rev-vdW-DF2": 0.68, "r²SCAN+rVV10": 0.8, "optB88-vdW": 0.7, "RPBE": 0.37, "range": "0.43 eV, 67% of their mean size (0.12 eV without RPBE)"}, "reaction_energy_eV": {"rev-vdW-DF2": -0.56, "r²SCAN+rVV10": -0.74, "optB88-vdW": -0.53, "RPBE": -0.54, "range": "0.21 eV, 35% of their mean size (0.21 eV without RPBE)", "signs": "agree"}, "rates": {"about": "By transition-state theory, at kT/h over the highest in free energy of the top and the two sides, with no tunnelling, diffusion or count of equivalent paths. Where two fragments meet, a constant is per site, and is to be multiplied by both coverages. The adsorbate's atoms vibrate harmonically on a rigid slab, with imaginary modes and those under 50 cm⁻¹ raised to that, which understates the entropy of what is loosely bound.", "°C": [200, 300, 400], "forward": {"rev-vdW-DF2_zero_point_change_to_the_top_eV": -0.2, "rev-vdW-DF2_prefactor_over_the_top_at_300_°C_per_s": "1.7e+14", "log10_rate_constant_per_s": {"rev-vdW-DF2": [9.0, 10.0, 10.7], "r²SCAN+rVV10": [7.7, 9.0, 9.9], "optB88-vdW": [8.8, 9.9, 10.6], "RPBE": [12.3, 12.8, 13.1], "range": [4.6, 3.8, 3.2], "range_without_RPBE": [1.3, 1.0, 0.8]}}, "backward": {"rev-vdW-DF2_zero_point_change_to_the_top_eV": -0.1, "rev-vdW-DF2_prefactor_over_the_top_at_300_°C_per_s": "8.8e+13", "log10_rate_constant_per_s": {"rev-vdW-DF2": [1.7, 3.9, 5.4], "r²SCAN+rVV10": [-1.5, 1.3, 3.2], "optB88-vdW": [1.8, 4.0, 5.5], "RPBE": [5.2, 6.8, 7.9], "range": [6.7, 5.5, 4.7], "range_without_RPBE": [3.3, 2.7, 2.3]}}}, "in_rev-vdW-DF2": {"apart": {"CH3N(CH3)CH2C(CH2)O*": "C to 1 Si; C to 1 Ni; O to 1 Si; N to 1 Si", "CH3N(CH3)CHC(CH2)O*": "C to 1 Si; O to 1 Si; C to 1 Ni; N to 1 Si", "H*": "H to 1 Si"}, "along_the_path": {"before": {"eV_against_the_top_on_the_structures_mesh": -0.17, "parting_C6–H7_Å": 1.17, "bonded": "C to 1 Si; O to 1 Si"}, "top": {"eV_against_the_top_on_the_structures_mesh": 0.0, "parting_C6–H7_Å": 1.6, "bonded": "C to 1 Si; O to 1 Si; H to 1 Ni"}, "after": {"eV_against_the_top_on_the_structures_mesh": -0.45, "parting_C6–H7_Å": 2.57, "bonded": "C to 1 Si; O to 1 Si; H to 2 Ni"}}, "at_the_top": {"bonds_to_the_slab_Å": {"C1–Si(s)": [1.98], "O5–Si(s)": [1.73], "H7–Ni(s)": [1.63]}, "own_bonds_Å": {"C1–C4": 1.47, "C4–O5": 1.33, "C4–C6": 1.42, "C6–N9": 1.37, "N9–C10": 1.46, "N9–C14": 1.45}, "bader_charge_e": -1.03, "bader_charges_e": {"C1": -0.55, "C4": 0.62, "O5": -1.35, "C6": 0.41, "N9": -1.05, "C10": 0.34, "C14": 0.35}, "work_function_eV": {"clean": 5.01, "with_it": 3.96}, "d_band_centre_of_the_bonded_atoms_when_clean_eV": -1.77, "largest_move_of_a_slab_atom_Å": 0.17, "wavenumbers_cm-1": "515i 56 70 89 120 161 182 193 222 238 318 345 401 455 491 511 567 648 659 738 807 872 945 1007 1041 1049 1067 1107 1117 1147 1188 1258 1351 1357 1387 1391 1407 1418 1431 1433 1456 1515 2820 2864 2918 2977 2982 3017 3024 3036 3061", "structure_Å": "C1 0.00 0.00 1.87; H2 -0.61 0.57 2.59; H3 1.04 0.38 1.88; C4 -0.02 -1.44 2.16; O5 0.89 -2.23 1.60; C6 -1.13 -2.03 2.81; H7 -1.74 -2.13 1.33; H8 -1.90 -1.32 3.14; N9 -1.19 -3.24 3.46; C10 -2.51 -3.80 3.65; H11 -2.50 -4.50 4.50; H12 -2.85 -4.34 2.74; H13 -3.24 -2.99 3.85; C14 -0.11 -4.21 3.40; H15 0.86 -3.71 3.50; H16 -0.11 -4.78 2.45; H17 -0.25 -4.92 4.22; Si(s) -0.68 0.46 0.07; Si(s) 1.56 -2.06 0.01; Ni(s) -2.14 -2.93 -0.03"}}, "run_times": ["a search for a fragment's poses with the learned potential PET-MAD (97 atoms): 911 s on 16 vCPUs (Intel Xeon).", "a search for a step's saddles with the learned potential PET-MAD (97 atoms): 1,249 s on 16 vCPUs (Intel Xeon).", "rev-vdW-DF2 search for a saddle and its ends in our DFT code, with the learned potential PET-MAD choosing the steps (97 atoms): 1,920 s on 16 vCPUs (Intel Xeon).", "rev-vdW-DF2 relaxation of a slab in our DFT code (80 atoms): 40 s on 16 vCPUs (Intel Xeon).", "rev-vdW-DF2 single point on a slab in our DFT code, with a search for lower electronic states, 3 runs (80 to 97 atoms): 38 to 951 s each on 16 vCPUs (Intel Xeon).", "r²SCAN+rVV10 single point on a slab in our DFT code, with a search for lower electronic states, 2 runs (80 to 97 atoms): 443 to 477 s each on 16 vCPUs (Intel Xeon).", "optB88-vdW single point on a slab in our DFT code, with a search for lower electronic states, 2 runs (80 to 97 atoms): 35 to 71 s each on 16 vCPUs (AMD EPYC, Intel Xeon).", "RPBE single point on a slab in our DFT code, with a search for lower electronic states, 2 runs (80 to 97 atoms): 28 to 76 s each on 16 vCPUs (AMD EPYC, Intel Xeon).", "searches for saddles and their ends with a learned potential, and not DFT (97 atoms): 20 s on one shared H100.", "rev-vdW-DF2 force constants of an adsorbate by finite differences in our DFT code, 3 runs (97 atoms): 542 to 1,553 s each on 16 vCPUs (AMD EPYC, Intel Xeon)."]}